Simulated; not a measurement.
{"formula": "K2Cu2TeO6", "space_group": "C2/m", "property": "relaxed structure and formation energy", "method": {"name": "r²SCAN", "program": "dft", "known_error": "On oxides and halides in our tests, it missed measured formation enthalpies by 0.07 eV per atom and volumes by 1% on average. Its competing phases and elements may have used any of our builds. Put on one zero, their energies agreed within 0.13 meV per atom in nine of ten, but about one magnetic run in fifty ended in another state."}, "notes": ["A learned potential took the relaxation's first steps, and DFT finished it. No distortion of lower symmetry was looked for, except any that an order of spins or orbitals brings, so the crystal may be unstable against one.", "The values with spin–orbit coupling rest on a further run, with no atom moved and the spins started along c. All the others leave it out.", "The hull is built from a list of measured and predicted phases of these elements, in the same method. Most of those were relaxed by a learned potential and then loosely by DFT, which in a few left the potential's cell as it was.", "In our tests the cohesive energies of 22 transition metals missed by 0.4 eV per atom on average, and a compound carries its elements' errors in proportion.", "A label such as O1 counts that element's sites, in the structure's order.", "The formation energy is relative to bcc K, fcc Cu, trigonal Te and O₂ molecules.", "Our list of phases has no other structure of this formula, so none was compared.", "Its gap is called direct or indirect in the zone of the magnetic cell, which is twice as large as the crystal's primitive cell and folds its bands.", "r²SCAN can choose the wrong magnetic order, or give one to a crystal that really has none."], "caution": "Some of these results are doubtful; see the notes after them.", "structure": {"cell": {"a": 5.837, "b": 8.731, "c": 6.706, "beta": 112.94}, "sites": [["K", "4g", 0, 0.1816, 0], ["Cu", "4h", 0, 0.3344, 0.5], ["Te", "2c", 0, 0, 0.5], ["O", "4i", 0.2533, 0, 0.3646], ["O", "8j", 0.1818, 0.1622, 0.6883]], "relaxed_in": "r²SCAN", "before_relaxation": {"source": "a calculated one, made by putting other elements into a structure from the Materials Project or the Crystallography Open Database and relaxing it with the learned potential PET-OMat", "space_group": "C2/m", "cell": {"a": 6.025, "b": 8.817, "c": 6.806, "beta": 113.67}, "sites": [["K", "4g", 0, 0.1843, 0], ["Cu", "4h", 0, 0.3343, 0.5], ["Te", "2c", 0, 0, 0.5], ["O", "4i", 0.2541, 0, 0.3689], ["O", "8j", 0.1757, 0.1631, 0.6913]]}}, "values": {"formation_energy_eV_per_atom": -1.256, "energy_above_hull_meV_per_atom": 16, "cohesive_energy_eV_per_atom": 3.87, "band_gap_eV": 1.56, "gap_is_direct": false, "least_direct_gap_eV": 1.6, "density_g_per_cm3": 4.53, "volume_Å3_per_atom": 14.31, "magnetic_order": "antiferromagnetic", "kind_of_order_is_decided_in_this_method": true, "net_moment_μB_per_formula_unit": 0.0, "formation_energy_with_spin_orbit_eV_per_atom": -1.25, "band_gap_with_spin_orbit_eV": 1.55, "dimensions_of_bonding": 3, "is_polar": false, "nearest_neighbours_Å": {"Te–O": 1.92, "Cu–O": 1.98, "K–O": 2.58}, "neighbours": {"K": "6 O (2 at 2.58, 2 at 2.69 and 2 at 2.80 Å)", "Cu": "6 O (2 at 1.98, 2 at 1.99 and 2 at 2.62 Å)", "Te": "6 O (4 at 1.92 and 2 at 2.01 Å) [TeO₆ octahedron, angles 85 to 95°]", "O1": "2 Cu at 1.99 Å, 1 Te at 2.01 Å and 2 K at 2.80 Å", "O2": "1 Te at 1.92 Å, 2 Cu at 1.98 and 2.62 Å and 2 K at 2.58 and 2.69 Å"}, "shortest_distances_of_other_pairs_Å": {"Cu–Cu": 2.89, "Cu–Te": 2.92, "K–K": 3.15, "K–Cu": 3.49}, "lowest_mixture_of_other_formulas": [{"formula": "K2TeO4", "space_group": "C2/c", "share_of_atoms": 0.636, "formation_energy_eV_per_atom": -1.558, "structure_is_from": "our own calculations"}, {"formula": "CuO", "space_group": "C2/c", "share_of_atoms": 0.364, "formation_energy_eV_per_atom": -0.771, "structure_is_from": "the Materials Project"}], "energy_above_that_mixture_meV_per_atom": 16}, "notes_on_the_results": {"notes": ["Through its 6 O, Cu shares edges with 3 Cu and 3 Te. Through its 6 O, Te shares edges with 6 Cu. That count leaves out K.", "Without a U, the gap in r²SCAN of a compound with moments on an open d shell can be several times too narrow."]}, "run_times": {"relaxation_and_ground_state": ["The learned potential PET-MAD, first guess at the structure, which DFT may not use (11 atoms): 14 s on 4 vCPUs (Intel Xeon).", "r²SCAN single point, 13 runs: from 6 s (11 atoms, 48 k-points, spin-polarised, light settings) to 26 s (22 atoms, 24 k-points, spin-polarised, light settings) on 4 vCPUs (Intel Xeon), summing to 3.2 min.", "r²SCAN single point, 7 runs (spin-polarised): from 3 s (22 atoms, 24 k-points, light settings) to 17 s (11 atoms, 288 k-points) on 16 vCPUs, summing to 64 s.", "r²SCAN relaxation (11 atoms, 63 k-points, spin-polarised, 6 steps): 6 s on 16 vCPUs (AMD EPYC).", "r²SCAN single point with band energies, 4 runs (22 atoms, spin-polarised): from 15 s (144 k-points, bands at 15 k-points) to 76 s (144 k-points, bands at 130 k-points) on 16 vCPUs, summing to 2.3 min.", "r²SCAN+SOC single point with band energies (22 atoms, 24 k-points, bands at 15 k-points): 62 s on 16 vCPUs (Intel Xeon).", "Together these used 86 vCPU-minutes."]}}